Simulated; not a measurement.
{"formula": "La2MgZn4Ge3", "space_group": "P-4m2", "property": "electric field gradients and quadrupole couplings", "method": {"name": "r²SCAN", "program": "dft", "known_error": "In our tests on 74 crystals, 83 quadrupole couplings of various elements lay typically 10% from the measured ones, and within 25% four times in five, though small ones can be far off."}, "notes": ["The gradients are for atoms at rest. Vzz is the tensor's principal value of largest size. A coupling is the size of eQVzz/h, for the isotope's tabulated quadrupole moment Q (Stone, IAEA, INDC(NDS)-0833, 2021). A site's number counts its element's sites in the structure's order."], "caution": "Some of these results are doubtful; see the notes after them.", "structure": {"cell": {"a": 4.295, "c": 10.844}, "sites": [["La", "2g", 0, 0.5, 0.2584], ["Mg", "1a", 0, 0, 0], ["Zn", "1c", 0.5, 0.5, 0.5], ["Zn", "1d", 0, 0, 0.5], ["Zn", "2g", 0, 0.5, 0.8601], ["Ge", "1b", 0.5, 0.5, 0], ["Ge", "2g", 0, 0.5, 0.6323]], "relaxed_in": "r²SCAN", "starting_structure": "a calculated one from the Alexandria database"}, "values": {"sites": {"La": {"Vzz_1e21_V_per_m2": -7.35, "asymmetry": 0.85, "Vzz_axis": "at right angles to c", "isotope": "139La", "quadrupole_coupling_size_MHz": 36.6, "highest_NQR_line_MHz": 7.24}, "Mg": {"Vzz_1e21_V_per_m2": -2.41, "asymmetry": 0.0, "isotope": "25Mg", "quadrupole_coupling_size_MHz": 11.6, "highest_NQR_line_MHz": 3.48}, "Zn1": {"Vzz_1e21_V_per_m2": -2.47, "asymmetry": 0.0, "isotope": "67Zn", "quadrupole_coupling_size_MHz": 7.3, "highest_NQR_line_MHz": 2.19}, "Zn2": {"Vzz_1e21_V_per_m2": -2.75, "asymmetry": 0.0, "isotope": "67Zn", "quadrupole_coupling_size_MHz": 8.12, "highest_NQR_line_MHz": 2.43}, "Zn3": {"Vzz_1e21_V_per_m2": -2.5, "asymmetry": 0.54, "isotope": "67Zn", "quadrupole_coupling_size_MHz": 7.38, "highest_NQR_line_MHz": 2.11}, "Ge1": {"Vzz_1e21_V_per_m2": -2.0, "asymmetry": 0.0, "isotope": "73Ge", "quadrupole_coupling_size_MHz": 9.48, "highest_NQR_line_MHz": 1.58}, "Ge2": {"Vzz_1e21_V_per_m2": 4.32, "asymmetry": 0.05, "isotope": "73Ge", "quadrupole_coupling_size_MHz": 20.5, "highest_NQR_line_MHz": 3.41}}}, "ground_state": {"method": "r²SCAN", "program": "dft", "energy_above_hull_meV_per_atom": 70, "magnetic_order": "none"}, "notes_on_the_results": {"notes": ["At Mg, Zn1, Zn2, Zn3, Ge1 and Ge2, a coarser mesh of k-points may change the gradient by up to a quarter, or by 0.04 × 10²¹ V/m² where it is small.", "Where the asymmetry is near 1, Vzz's sign and axis say little."]}, "run_times": {"this_property": ["r²SCAN single point with electric field gradients, 2 runs (10 atoms): 17 s (968 k-points) and 25 s (1,960 k-points) on 16 vCPUs (AMD EPYC)."]}}